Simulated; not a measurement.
{"formula": "Sr2(CN2)F2", "space_group": "P-3m1", "property": "Seebeck coefficient against doping and temperature", "of": {"carriers": "electrons"}, "method": {"name": "Boltzmann equation at a constant relaxation time, on r²SCAN's bands with spin–orbit coupling", "program": "The DFT code and BoltzTraP2 26.3.1", "known_error": "In our only tests with gaps over 1 eV in r²SCAN, on three oxides and TiCoSb, whose gaps reach 2.2 eV, it fell short of all 14 measured coefficients, typically by a third. Our checks add no k-points between the lines that a note describes, so a value can occasionally be off by several times what they show, above all where many bands cross near an edge, as in a supercell."}, "notes": ["Each mass is that of one parabolic band with as many electrons and the same conductivity or Seebeck coefficient.", "The values without an axis are for grains of all orientations side by side.", "While one sign of carrier conducts, the coefficient depends on how the relaxation time changes with energy, and not on its length. The second set of values has scattering in proportion to the density of states, which in doped crystals missed measurements by more, nearly always falling short, and sometimes had the wrong sign.", "The highest power factor is sought among the dopings of 10¹⁷ to 10²¹ per cm³ that give the coefficient the carriers' own sign, and leave the Fermi level within 0.5 eV of the gap.", "Doping only moves the Fermi level in the static crystal's bands, which is crude at 10²¹ per cm³. Phonon drag and polarons are left out, and whether the crystal can be so doped or so heated isn't calculated.", "The remaining notes are on the crystal's structure and ground state.", "The gap in r²SCAN is typically 20 to 30% too narrow, by our tests."], "structure": {"cell": {"a": 4.032, "c": 8.355}, "sites": [["Sr", "2d", "1/3", "2/3", 0.2963], ["C", "1a", 0, 0, 0], ["N", "2c", 0, 0, 0.1472], ["F", "2d", "1/3", "2/3", 0.5962]], "relaxed_in": "r²SCAN", "starting_structure": "a calculated one, made by putting other elements into a structure from the Materials Project or the Crystallography Open Database and relaxing it with the learned potential PET-OMat"}, "values": {"net_doping_per_cm3": [1e+18, 1e+19, 1e+20, 1e+21], "seebeck_coefficient_microvolt_per_K": {"300 K": [-433, -240, -84, -20], "600 K": [-524, -327, -148, -39], "900 K": [-578, -381, -194, -57]}, "seebeck_coefficient_with_scattering_by_density_of_states_microvolt_per_K": {"300 K": [-389, -198, -53, -18], "600 K": [-473, -278, -102, -34], "900 K": [-524, -327, -143, -48]}, "seebeck_coefficient_by_axis_microvolt_per_K": {"a": {"300 K": [-435, -242, -85, -22], "600 K": [-528, -331, -152, -44], "900 K": [-585, -388, -201, -63]}, "c": {"300 K": [-429, -236, -78, 7], "600 K": [-511, -314, -130, 11], "900 K": [-552, -354, -161, 8]}}, "conductivity_over_relaxation_time_1e18_per_ohm_m_s": {"300 K": [0.045, 0.45, 4.3, 32], "600 K": [0.043, 0.43, 4.2, 32], "900 K": [0.041, 0.41, 4.0, 32]}, "conductivity_over_relaxation_time_by_axis_1e18_per_ohm_m_s": {"a": {"300 K": [0.052, 0.52, 5.1, 44], "600 K": [0.051, 0.51, 4.9, 44], "900 K": [0.049, 0.49, 4.8, 44]}, "c": {"300 K": [0.032, 0.32, 2.9, 7.7], "600 K": [0.029, 0.29, 2.6, 7.6], "900 K": [0.025, 0.25, 2.2, 7.4]}}, "fermi_level_above_the_conduction_band_bottom_eV": {"300 K": [-0.06, 0.0, 0.12, 0.48], "600 K": [-0.19, -0.06, 0.1, 0.48], "900 K": [-0.33, -0.15, 0.06, 0.48]}, "conductivity_mass_in_electron_masses": {"300 K": [0.62, 0.63, 0.65, 0.88], "600 K": [0.65, 0.65, 0.68, 0.89], "900 K": [0.68, 0.69, 0.71, 0.89]}, "seebeck_mass_in_electron_masses": {"300 K": [0.63, 0.63, 0.63, 0.66], "600 K": [0.63, 0.63, 0.64, 0.66], "900 K": [0.64, 0.65, 0.65, 0.65]}, "highest_power_factor_over_relaxation_time_1e10_W_per_m_K2_s": {"300 K": 3.3, "600 K": 9.1, "900 K": 16}, "doping_at_that_power_factor_per_cm3": {"300 K": 4e+19, "600 K": 1e+20, "900 K": 2e+20}, "seebeck_coefficient_at_that_power_factor_microvolt_per_K": {"300 K": -134, "600 K": -135, "900 K": -140}, "gap_of_these_bands_eV": 4.11}, "ground_state": {"method": "r²SCAN", "program": "dft", "energy_above_hull_meV_per_atom": 7, "magnetic_order": "none"}, "notes_on_the_results": {"notes": ["The bands have a gap of 4.11 eV, against a gap of 4.12 eV without spin–orbit coupling.", "Within 0.3 eV of their bottom, the conduction bands have minima at Γ (one valley).", "The sums count the calculated bands' states within 1.2 eV of the band edges, with BoltzTraP2's limit on the Fermi function's argument (fd._FD_XMAX) set to 60. For the second set, our script finds the mean squared velocity at each energy in bins of 0.005 meV, on up to eight randomly shifted k-meshes.", "BoltzTraP2 interpolated the bands from 215 k-points that symmetry leaves distinct, and misses further points near the edges by about 1 meV. The crystal's lattice planes lie up to 8.4 Å apart, so each k-point near a band edge was put on a line of 20 across the zone, at right angles to those planes. As a check, the sums were repeated with lines of half as many, and with a Fourier series that is smoother from one line to the next, each time with other random shifts. That changes the given tables of Seebeck coefficients and conductivities by 1% or less, with a coefficient's size taken as at least 86 μV/K and at most 500."]}, "run_times": {"this_property": ["r²SCAN+SOC single point with band energies, 2 runs (7 atoms, 108 k-points): 6 s (bands at 29 k-points) and 7 s (bands at 50 k-points) on 16 vCPUs (AMD EPYC).", "r²SCAN+SOC single point with band energies (7 atoms, 108 k-points, bands at 162 k-points): 60 s on 4 vCPUs (Intel Xeon).", "BoltzTraP2, band interpolation and Boltzmann transport, 3 runs (7 atoms, 3 bands): from 8 s (110 irreducible k-points) to 12 s (215 irreducible k-points) on 4 vCPUs (AMD EPYC), summing to 30 s.", "BoltzTraP2, band interpolation and search for valleys (7 atoms, 3 bands, 59 irreducible k-points): 2 s on 4 vCPUs (Intel Xeon).", "Together these used 9.6 vCPU-minutes."]}}